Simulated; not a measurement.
{"formula": "Sr4Se3S", "space_group": "P4/mmm", "property": "electronic permittivity and Born charges", "method": {"name": "HSE06 perturbation theory, with the ions held, on the structure from r²SCAN+rVV10", "program": "dft", "known_error": "In our tests of HSE06 on 19 crystals without moments, the electronic permittivity was typically 2% from the measured one, and at worst 35% too low."}, "notes": ["The indices and the reflectance, at normal incidence, hold well below the gap and above the vibrations, and the polarisability is by Clausius and Mossotti's relation. A single permittivity is a mean over directions, and the single index and the reflectance follow from the mean electronic permittivity. The principal indices are listed lowest first, and the birefringence is their spread.", "Tensors have x along a and y in the plane of a and b, and a Born tensor is that of the atom at its site's listed position, with a row for each direction of the field. An element's sites are numbered in the structure's order.", "The structure's stability wasn't tested in HSE06.", "The remaining notes are on the crystal's structure and ground state.", "The gap in r²SCAN+rVV10 is typically 20 to 30% too narrow, by our tests."], "caution": "Some of these results are doubtful; see the notes after them.", "structure": {"cell": {"a": 4.377, "c": 12.371}, "sites": [["Sr", "1a", 0, 0, 0], ["Sr", "1b", 0, 0, 0.5], ["Sr", "2h", 0.5, 0.5, 0.2549], ["Se", "1c", 0.5, 0.5, 0], ["Se", "2g", 0, 0, 0.2516], ["S", "1d", 0.5, 0.5, 0.5]], "relaxed_in": "r²SCAN+rVV10", "starting_structure": "a calculated one from the Open Quantum Materials Database"}, "values": {"electronic_permittivity": 4.54, "refractive_index": 2.13, "principal_refractive_indices": [2.129, 2.13, 2.13], "birefringence": 0.002, "reflectance_below_the_gap": 0.13, "electronic_polarisability_Å3_per_formula_unit": 30.6, "electronic_permittivity_tensor": [[4.54, 0, 0], [0, 4.54, 0], [0, 0, 4.53]], "born_charges_e": [{"site": "Sr1", "mean": 2.33, "tensor": [[2.35, 0, 0], [0, 2.35, 0], [0, 0, 2.27]]}, {"site": "Sr2", "mean": 2.38, "tensor": [[2.33, 0, 0], [0, 2.33, 0], [0, 0, 2.48]]}, {"site": "Sr3", "mean": 2.35, "tensor": [[2.35, 0, 0], [0, 2.35, 0], [0, 0, 2.33]]}, {"site": "Se1", "mean": -2.33, "tensor": [[-2.36, 0, 0], [0, -2.36, 0], [0, 0, -2.27]]}, {"site": "Se2", "mean": -2.31, "tensor": [[-2.32, 0, 0], [0, -2.32, 0], [0, 0, -2.29]]}, {"site": "S", "mean": -2.45, "tensor": [[-2.39, 0, 0], [0, -2.39, 0], [0, 0, -2.56]]}]}, "ground_state": {"method": "r²SCAN+rVV10", "program": "dft", "energy_above_hull_meV_per_atom": 8, "magnetic_order": "none"}, "notes_on_the_results": {"notes": ["Those differ slightly, which adds to the error of any difference between the runs, and can by itself fail a check.", "The field's k-mesh was a little too coarse. So HSE06's response is corrected by two thirds of the change that r²SCAN shows from that mesh to a converged one, since HSE06's electronic permittivity changed by about that share in our tests. Uncorrected, the mean electronic permittivity is 4.46."]}, "run_times": {"this_property": ["HSE06 single point (8 atoms, 16 k-points): 5 s on 16 vCPUs (AMD EPYC).", "HSE06 DFPT permittivity and Born charges with their ground state (8 atoms, 16 k-points): 1.8 min on 16 vCPUs (AMD EPYC).", "r²SCAN DFPT permittivity and Born charges with their ground state (8 atoms, 16 k-points): 51 s on 4 vCPUs (Intel Xeon).", "r²SCAN DFPT permittivity and Born charges with their ground state (8 atoms, 72 k-points, further k-points of its own for the field's response): 9 s on 16 vCPUs (AMD EPYC).", "Together these used 36 vCPU-minutes."]}}